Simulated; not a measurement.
{"formula": "InGeSbO6", "space_group": "P4_2nm", "property": "refractive index and optical absorption", "method": {"name": "r²SCAN by independent particles, moved to HSE06's gap, without excitons, local fields, phonons or spin–orbit coupling", "program": "dft", "known_error": "In our tests on 54 crystals with direct gaps over 1.2 eV, it missed the refractive index measured below the gap by 3% on average, while Abbe numbers were about a quarter too high, and absorption near the edge was often only half the measured."}, "notes": ["If p, d or f levels of Sb form a band edge, spin–orbit coupling mixes them, which can brighten a weak or forbidden transition, though not one that parity forbids, and can shrink the spread between polarisations.", "The onsets share the error of HSE06's gap. In our tests on 31 oxides and halides of Zn, Cd, Ga, In, Ge, Sn or Sb, HSE06's gap was nearly always narrower than the measured one, by 0.55 eV on average.", "The remaining notes are on the crystal's structure and ground state.", "The gap of an oxide of Zn, Cd, In or tetravalent Sn in r²SCAN is often half the real one."], "structure": {"cell": {"a": 4.662, "c": 9.251}, "sites": [["In", "2a", 0, 0, 0], ["Ge", "2a", 0, 0, 0.332], ["Sb", "2a", 0, 0, 0.667], ["O", "4c", 0.1801, 0.1801, 0.4937], ["O", "4c", 0.1976, 0.1976, 0.1817], ["O", "4c", 0.2089, 0.2089, 0.8224]], "relaxed_in": "r²SCAN", "starting_structure": "a calculated one from the Alexandria database"}, "values": {"refractive_index_at_long_wavelengths": 1.96, "electronic_permittivity": 3.83, "refractive_index_at_589_nm": 2.0, "refractive_index_at_589_nm_by_polarisation": {"across c": 1.97, "along c": 2.04}, "birefringence_at_long_wavelengths": 0.074, "birefringence_at_589_nm": 0.068, "abbe_number": null, "onset_of_direct_absorption_at_1_per_μm_eV": 3.44, "onset_above_band_gap_eV": 0.8, "onset_of_direct_absorption_at_10_per_μm_eV": 4.8, "direct_absorption_at_589_nm_per_μm": 0, "efficiency_of_an_ideal_solar_cell_0.5_μm_thick_by_direct_absorption_percent": 1.4}, "ground_state": {"method": "r²SCAN", "program": "dft", "energy_above_hull_meV_per_atom": 46, "magnetic_order": "none"}, "notes_on_the_results": {"notes": ["Every transition is moved up by 1.11 eV, which makes the least direct gap 2.64 eV, as in HSE06. That is also its band gap.", "The transition across r²SCAN's least direct gap, at Γ, is forbidden or nearly so: its Kane energy 2|p|²/m is under 0.01 eV. The first transition at that point whose mean Kane energy is 1 eV or more lies 0.80 eV higher.", "Direct absorption that is under 1 per μm, but can still matter in a thick piece, begins at the least direct gap of 2.64 eV.", "Some polarisation reaches 1 per μm at 3.42 eV, and at 4.24 eV all of them do, a spread of 0.82 eV. By axis, it is first reached at 3.42 eV across c and 4.24 eV along c.", "Up to 10 eV, the mean ε₂, smoothed, has peaks of 1.7 at 6.5 eV and 4.2 at 9.1 eV.", "The mean index rises by 0.0339 from 656 to 486 nm, for an Abbe number of 29.4, which doesn't count, since the crystal absorbs at or near those wavelengths.", "Sunlight (AM1.5G) offers 4.6 mA/cm² above the band gap of 2.64 eV, of which a film 500 nm thick on a mirror, with no reflection at its front, absorbs 0.7. With only the radiative loss of a perfect absorber with that gap, a film's efficiency would be 1.4%."]}, "run_times": {"this_property": ["HSE06 single point with band energies (18 atoms, 75 k-points, bands at 3 k-points): 36 s on 16 vCPUs (AMD EPYC).", "r²SCAN single point with independent-particle optics, 2 runs (18 atoms, 72 k-points): 18 s (1 k-point for the optics, 25 empty bands) and 2.9 min (48 empty bands) on 4 vCPUs (AMD EPYC).", "Together these used 23 vCPU-minutes."]}}